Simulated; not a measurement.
{"formula": "PbFeO(BO3)", "space_group": "Pnma", "property": "dielectric response", "method": {"name": "r²SCAN+U (U = 2.5 eV on Fe) finite displacements for the vibrations and the Born charges, by forces and Berry phases, and HSE06 perturbation theory for the electronic permittivity, at 0 K, in its magnetic order", "program": "dft", "known_error": "In our tests of this method on magnetic insulators in which HSE06 gave a value, most of them with a U, the electronic permittivity was typically 5% from the measured one (12 crystals, whose mean errors reached 10%), and the static one typically 7% (15, many measured at room temperature, whose mean errors reached 21%)."}, "notes": ["Perturbation theory here doesn't take r²SCAN with spin, so the electronic permittivity is HSE06's, on the same structure.", "The indices and the reflectance, at normal incidence, hold well below the gap and above the vibrations, and the polarisability is by Clausius and Mossotti's relation. A single permittivity is a mean over directions, and the single index and the reflectance follow from the mean electronic permittivity. The principal indices are listed lowest first, and the birefringence is their spread.", "Tensors have x along a and y in the plane of a and b, and a Born tensor is that of the atom at its site's listed position, with a row for each direction of the field. An element's sites are numbered in the structure's order.", "The listed frequencies are harmonic, at Γ and transverse, with each degenerate set given once. Stability away from Γ wasn't calculated.", "The values leave out spin–orbit coupling.", "The remaining notes are on the crystal's structure and ground state.", "In our tests on oxides, the gap in r²SCAN with a U missed measured ones by 0.5 eV on average, and was about as often too wide as too narrow.", "r²SCAN+U can choose the wrong magnetic order, or give one to a crystal that really has none."], "values": {"static_permittivity": 14.2, "electronic_permittivity": 4.45, "ionic_permittivity": 9.72, "refractive_index": 2.11, "principal_refractive_indices": [2.002, 2.131, 2.189], "birefringence": 0.188, "reflectance_below_the_gap": 0.127, "electronic_polarisability_Å3_per_formula_unit": 11.3, "static_permittivity_tensor": [[16.0, 0, 0], [0, 14.2, 0], [0, 0, 12.3]], "electronic_permittivity_tensor": [[4.01, 0, 0], [0, 4.79, 0], [0, 0, 4.54]], "born_charges_e": [{"site": "Pb", "mean": 3.01, "tensor": [[3.52, 0, 0.51], [0, 2.68, 0], [0.54, 0, 2.83]]}, {"site": "Fe", "mean": 3.79, "tensor": [[3.01, 0.01, 0.01], [-0.16, 4.32, 0.52], [-0.06, 0.35, 4.03]]}, {"site": "B", "mean": 2.43, "tensor": [[1.49, 0, -1.57], [0, 3.45, 0], [-1.06, 0, 2.35]]}, {"site": "O1", "mean": -2.14, "tensor": [[-2.17, 0, 1.12], [0, -1.94, 0], [0.97, 0, -2.3]]}, {"site": "O2", "mean": -2.64, "tensor": [[-2.74, 0, 0.18], [0, -2.6, 0], [-0.26, 0, -2.58]]}, {"site": "O3", "mean": -2.23, "tensor": [[-1.56, -0.52, -0.66], [-0.73, -2.96, -0.03], [-0.46, -0.13, -2.17]]}], "infrared_active_frequencies_cm-1": [72, 73, 76, 105, 140, 147, 164, 168, 213, 223, 233, 251, 281, 289, 302, 303, 316, 332, 350, 359, 387, 433, 509, 515, 555, 615, 622, 635, 702, 721, 940, 943, 1210, 1226, 1229], "permittivity_that_each_adds": [0.02, 0.44, 0.37, 1.65, 0.1, 0.64, 0.16, 0.33, 0.03, 0.04, 0.18, 0.24, 0.21, 1.49, 0.59, 0.82, 0.2, 0.37, 0.01, 0.57, 0.02, 0.13, 0.14, 0.35, 0.07, 0.01, 0.0, 0.01, 0.04, 0.02, 0.0, 0.0, 0.25, 0.13, 0.09], "other_optical_frequencies_cm-1": [53, 56, 68, 69, 93, 98, 109, 112, 141, 165, 192, 192, 195, 199, 225, 262, 272, 275, 284, 289, 312, 325, 339, 345, 355, 362, 435, 489, 500, 504, 512, 551, 619, 626, 631, 640, 662, 702, 728, 933, 946, 1201, 1212, 1220, 1220, 1297], "highest_polar_longitudinal_frequency_cm-1": 1310}, "structure": {"cell": {"a": 7.125, "b": 6.01, "c": 8.301}, "sites": [["Pb", "4c", 0.0704, 0.25, 0.3584], ["Fe", "4a", 0, 0, 0], ["B", "4c", 0.2801, 0.25, 0.7677], ["O", "4c", 0.1802, 0.25, 0.9098], ["O", "4c", 0.3981, 0.25, 0.382], ["O", "8d", 0.168, 0.5513, 0.1969]], "relaxed_in": "r²SCAN+U (U = 2.5 eV on Fe)", "starting_structure": "a measured one from the Crystallography Open Database"}, "ground_state": {"method": "r²SCAN+U", "program": "dft", "energy_above_hull_meV_per_atom": 0, "magnetic_order": "antiferromagnetic"}, "notes_on_the_results": {"notes": ["Of the 9.72 that the ions add to the mean permittivity, 1.65 comes from the vibration at 105 cm⁻¹ (kinetic energy 38% Pb, 29% O and 28% Fe), 1.49 from that at 289 cm⁻¹ (66% O and 25% Fe) and 0.82 from that at 303 cm⁻¹ (55% Fe and 42% O). The lowest vibration that adds 0.1 or more is at 73 cm⁻¹ (84% Pb), and adds 0.44. The polar vibrations' mean frequency, weighted by what each adds and taken over inverse squares, is 155 cm⁻¹.", "The lowest optical vibration's kinetic energy is 94% Pb, and the highest one's 71% B and 29% O.", "The structure's symmetry forbids piezoelectricity.", "For comparison, the crystal was relaxed again and calculated wholly in PBEsol, with a U of 3.5 eV on Fe. Its volume there is 1.5% smaller. Its gap on the k-mesh is then 2.01 eV. That gives a mean electronic permittivity of 5.56 and a static one of 16.8, with the lowest vibration at 50 cm⁻¹. That relaxation, and any run in PBEsol with phonons or Berry phases, count in this record's times, but not in its values."]}, "run_times": {"this_property": ["r²SCAN+U finite-difference Γ-point phonons with their ground state (28 atoms, 48 k-points, spin-polarised): 7.3 min on 16 vCPUs (AMD EPYC).", "r²SCAN+U single point with Berry-phase polarisation, 26 runs (28 atoms, 80 k-points, spin-polarised): 17 to 62 s each on 16 vCPUs, summing to 16 min.", "HSE06 single point (28 atoms, 3×3×3 k-mesh, spin-polarised): 66 s on 16 vCPUs (Intel Xeon).", "HSE06 DFPT permittivity and Born charges with their ground state (28 atoms, 3×3×3 k-mesh, further k-points of its own for the field's response, spin-polarised): 17 min on 32 vCPUs (Intel Xeon).", "PBEsol+U single point (28 atoms, 36 k-points, spin-polarised): 16 s on 4 vCPUs (AMD EPYC).", "PBEsol+U single point (28 atoms, 120 k-points, spin-polarised): 17 s on 16 vCPUs (AMD EPYC).", "PBEsol+U relaxation (28 atoms, 36 k-points, spin-polarised, 8 steps): 20 s on 16 vCPUs (AMD EPYC).", "PBEsol+U single point with band energies, 3 runs (28 atoms, 120 k-points, spin-polarised): from 25 s (bands at 10 k-points) to 35 s (bands at 74 k-points) on 16 vCPUs (AMD EPYC), summing to 94 s.", "PBEsol+U DFPT Γ-point phonons, permittivity and Born charges with their ground state (28 atoms, 48 k-points, further k-points of its own for the field's response, spin-polarised): 3.0 min on 16 vCPUs (AMD EPYC).", "Together these used 17 vCPU-hours."]}}